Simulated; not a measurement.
{"formula": "Mg2MnNbO6", "space_group": "P1", "property": "band gap", "method": {"name": "HSE06, without phonons or spin–orbit coupling", "program": "dft", "known_error": "In our tests on 44 magnetic insulators of 3d metals, HSE06 missed the measured gap, mostly an edge of absorption, by 0.7 eV on average, and was usually too wide."}, "notes": ["Whether the gap is direct is judged in the zone of the magnetic cell, which is twice as large as the crystal's primitive cell and folds its bands.", "Excitations within a partly filled d shell can absorb light far below this gap.", "The remaining notes are on the crystal's structure and ground state.", "r²SCAN+U can choose the wrong magnetic order, or give one to a crystal that really has none."], "structure": {"cell": {"a": 5.053, "b": 5.159, "c": 5.419, "alpha": 62.55, "beta": 89.64, "gamma": 61.61}, "sites": [["Mg", "1a", 0, 0, 0], ["Mg", "1a", 0.5013, 0.0086, 0.4863], ["Mn", "1a", 0.7852, 0.4325, 0.3635], ["Nb", "1a", 0.2866, 0.4274, 0.8632], ["O", "1a", 0.0676, 0.5264, 0.1635], ["O", "1a", 0.2127, 0.8783, 0.6967], ["O", "1a", 0.3905, 0.9503, 0.156], ["O", "1a", 0.5785, 0.2543, 0.6592], ["O", "1a", 0.6883, 0.2482, 0.1701], ["O", "1a", 0.9133, 0.5272, 0.6502]], "relaxed_in": "r²SCAN+U (U = 1.7 eV on Mn)", "starting_structure": "a calculated one from the Alexandria database"}, "values": {"band_gap_eV": 2.89, "gap_type": "direct", "least_direct_gap_eV": 2.89, "sizes_of_the_largest_moments_within_atomic_spheres_μB": {"Mn": 3.31}}, "ground_state": {"method": "r²SCAN+U", "program": "dft", "energy_above_hull_meV_per_atom": 48, "band_gap_eV": 1.49, "magnetic_order": "antiferromagnetic"}, "run_times": {"this_property": ["HSE06 single point with band energies (20 atoms, 32 k-points, bands at 1 k-point, spin-polarised): 68 s on 16 vCPUs (AMD EPYC)."]}}